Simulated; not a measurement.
{"formula": "Na3HfV2Se6", "space_group": "C2/m", "property": "Bader charges", "method": {"name": "r²SCAN, with Bader's analysis of the density", "program": "our DFT code", "known_error": "In our tests on over 100 crystals, our DFT code's and VASP's mean charges of an element differed by 0.01 e in the median, and by about 0.3 e at most, in perchlorates, where our DFT code's match a calculation with all the electrons."}, "notes": ["A Bader charge is not an oxidation state: in a salt it's usually smaller, and in an alloy it also counts how the atoms share the space.", "Our own script averages the atoms' charges, and gives any maximum of the density on a bond between two like atoms of a non-metal or metalloid to those atoms.", "The values leave out spin–orbit coupling.", "The remaining notes are on the crystal's structure and ground state.", "r²SCAN can choose the wrong magnetic order, or give one to a crystal that really has none."], "caution": "The crystal's structure or ground state is in some doubt; see the notes after the results.", "values": {"mean_charges_e": {"Na": 0.85, "Hf": 2.13, "V": 1.36, "Se": -1.24}, "mean_basin_volumes_Å3": {"Na": 9.3, "Hf": 13.1, "V": 11.5, "Se": 32.7}}, "structure": {"cell": {"a": 6.545, "b": 11.495, "c": 7.257, "beta": 107.71}, "sites": [["Na", "2a", 0, 0, 0], ["Na", "4g", 0, 0.3361, 0], ["Hf", "2d", 0, 0.5, 0.5], ["V", "4h", 0, 0.1721, 0.5], ["Se", "4i", 0.2311, 0, 0.7106], ["Se", "8j", 0.2422, 0.3323, 0.7167]], "relaxed_in": "r²SCAN", "starting_structure": "a calculated one from the Alexandria database"}, "ground_state": {"method": "r²SCAN", "program": "our DFT code", "energy_above_hull_meV_per_atom": 0, "magnetic_order": "antiferromagnetic", "kind_of_order_is_decided_in_this_method": false}, "notes_on_the_results": {"notes": ["The remaining notes are on the crystal's structure and ground state.", "In its magnetic order, a distortion strains the crystal by up to 0.9% and shifts atoms by up to 0.10 Å, which is averaged out in the structure that is given.", "Without a U, the gap in r²SCAN of a compound with moments on an open d shell can be several times too narrow."]}, "run_times": {"this_property": ["Our DFT code, r²SCAN single point with Bader charges (24 atoms, 96 k-points, spin-polarised): 4.2 min on 16 vCPUs (Intel Xeon)."]}}